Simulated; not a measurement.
{"formula": "Tl3Bi2CrS6", "space_group": "C2/m", "property": "magnetic ground state among collinear orders", "method": {"name": "r²SCAN+rVV10", "program": "dft", "known_error": "On insulators without a U in our tests, it told rightly whether a magnet has a net moment or is an antiferromagnet in 124 of 135, missed measured ordered moments by 0.4 μB on average, and gave an order to 9 of 22 that really have none. Its competing phases and elements may have used any of our builds. Put on one zero, their energies agreed within 0.13 meV per atom in nine of ten, but about one magnetic run in fifty ended in another state."}, "notes": ["The moments are spins alone, and a site's is that within a sphere whose radius is about 0.4 of its atom's shortest bond.", "A label such as S1 counts that element's sites, in the structure's order.", "The values with spin–orbit coupling rest on a further run, with no atom moved and the spins started along c. All the others leave it out.", "The ground state's two gaps alone don't show whether spin–orbit coupling has inverted the bands.", "Without spin–orbit coupling, the gap in r²SCAN+rVV10 of a compound of Pb, Bi or Po can be far wider than the real one, as it is in PbTe and Bi₂Te₃.", "With spin–orbit coupling a gap in r²SCAN+rVV10 is usually too narrow, unless the bands are inverted, so it needn't be nearer the real one than the gap without."], "caution": "Some of these results are doubtful; see the notes after them.", "structure": {"cell": {"a": 6.847, "b": 11.73, "c": 7.658, "beta": 106.78}, "sites": [["Tl", "2a", 0, 0, 0], ["Tl", "4g", 0, 0.3245, 0], ["Bi", "4h", 0, 0.1667, 0.5], ["Cr", "2d", 0, 0.5, 0.5], ["S", "4i", 0.2738, 0, 0.7068], ["S", "8j", 0.2105, 0.3522, 0.6934]], "relaxed_in": "r²SCAN+rVV10", "starting_structure": "a calculated one from the Alexandria database"}, "values": {"magnetic_order": "antiferromagnetic", "kind_of_order_is_decided_in_this_method": true, "net_moment_μB_per_formula_unit": 0.0, "site_moments_μB": {"Cr": [2.77, -2.77], "S1": [0.03, -0.03]}, "with_spin_orbit": {"sizes_of_spin_moments_μB": {"Cr": 2.77}}, "without_it_on_the_same_k_points": {"sizes_of_spin_moments_μB": {"Cr": 2.78}}, "list_of_orders": [{"order": "the ground state's order (spins opposed in all of the Cr–Cr pairs at 6.79 Å and all at 7.66 Å)", "energy_meV_per_magnetic_atom": -2.1}, {"order": "spins opposed in half of the Cr–Cr pairs at 6.79 Å and none at 7.66 Å", "energy_meV_per_magnetic_atom": -1.2}, {"order": "parallel spins", "energy_meV_per_magnetic_atom": 0}, {"order": "spins opposed in half of the Cr–Cr pairs at 6.79 Å and all at 7.66 Å", "energy_meV_per_magnetic_atom": 1.6}]}, "ground_state": {"method": "r²SCAN+rVV10", "program": "dft", "energy_above_hull_meV_per_atom": 35}, "notes_on_the_results": {"notes": ["By their coarse meshes of k-points, the list's energies can be several meV off.", "Spins are opposed in all of the Cr–Cr pairs at 6.79 Å and in none at 6.85 Å. With its spins parallel, the net moment is 3.00 μB per formula unit, which counts the spin outside the spheres too.", "This is the lowest state found from seven collinear starts. The list's distances and energies, per Cr, are from rougher runs with fewer k-points, on the structure relaxed from parallel spins. With the two compared states relaxed and with the full k-points, this state lies 1.7 meV per Cr below parallel spins. The list leaves out further states, from +2.8 up."]}}